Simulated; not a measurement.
{"formula": "TbFeO3", "space_group": "Pnma", "property": "relaxed structure and ground state", "method": {"name": "HSEsol", "program": "our DFT code", "in_general": "The crystal is relaxed with density functional theory in our DFT code, a plane-wave PAW code, using HSEsol, a hybrid of PBEsol with a quarter of exact exchange at short range, with spin. DFT starts from a learned potential's guess (PET-MAD or PET-OMat) where that lies near the starting structure, and from the starting structure too where the guess goes far. A few collinear magnetic orders are tried wherever a moment survives, and the relaxation keeps the starting symmetry unless such an order lowers it. All this is at 0 K, for perfectly ordered crystals, without zero-point energy, spin–orbit coupling, a Hubbard U or long-range dispersion forces. Here r²SCAN relaxes each crystal first and searches its magnetic orders. HSEsol then relaxes it again on a coarser k-mesh, and its energy is corrected to the usual mesh by the change that r²SCAN shows between the two. In HSE06, where we tested it, that leaves an error of about 2 meV per atom in an insulator, and up to 20 in a metal. Where both functionals give a crystal no moments and a gap of over 0.15 eV, and r²SCAN shows that the coarser mesh displaces its structure, that is corrected in the same way.", "caveats": ["Holding 4f in the core can leave false steps in formation energy against La and Lu, which keep it in the valence. We haven't measured them in HSEsol. A frozen 4f shell overstates the lanthanides' contraction. In our r²SCAN tests against measured cells, insulators' volumes were typically 2% too large with Pr or Nd and 1 to 2% too small with Dy to Tm, against 0.5% too large with Y, La or Lu.", "HSEsol keeps HSE06's screening length, which HSE06's authors chose partly by its agreement with 13 solids' measured band gaps, and this crystal may have been among them.", "Our PAW files hold the 4f electrons of Tb in the core, as those of a trivalent ion, so its 4f moments and levels are left out unless a method treats that shell by name."]}, "notes": ["Tb is calculated as trivalent, with its 4f electrons held in the core, so their moment and levels are left out. Its PAW file is pslibrary's, regenerated by Quantum ESPRESSO 7.5's atomic code with an added f projector that was set by agreement with VASP.", "Holding 4f in the core can leave false steps in formation energy against La and Lu, which keep it in the valence. We haven't measured them in HSEsol. A frozen 4f shell overstates the lanthanides' contraction. In our r²SCAN tests against measured cells, insulators' volumes were typically 2% too large with Pr or Nd and 1 to 2% too small with Dy to Tm, against 0.5% too large with Y, La or Lu."], "structure": {"cell": {"a": 5.554, "b": 7.551, "c": 5.245}, "sites": [["Tb", "4c", 0.0683, 0.25, 0.481], ["Fe", "4a", 0, 0, 0], ["O", "4c", 0.4633, 0.25, 0.6081], ["O", "8d", 0.1972, 0.5559, 0.6948]], "relaxed_in": "HSEsol", "starting_structure": "a measured one from the Crystallography Open Database", "before_relaxation": {"space_group": "Pnma", "cell": {"a": 5.602, "b": 7.635, "c": 5.326}, "sites": [["Tb", "4c", 0.066, 0.25, 0.4815], ["Fe", "4a", 0, 0, 0], ["O", "4c", 0.458, 0.25, 0.61], ["O", "8d", 0.194, 0.553, 0.692]]}}, "values": {"volume_Å3_per_atom": 11.0, "density_g_per_cm3": 7.93, "formation_energy_eV_per_atom": -2.845, "band_gap_eV": 3.51, "least_direct_gap_eV": 3.51, "magnetic_order_without_4f_moments": "antiferromagnetic", "net_spin_moment_without_4f_moments_μB_per_formula_unit": 0.0, "largest_atomic_spin_moment_without_4f_moments_μB": 3.94}, "measured": ["Measured at an unlisted temperature: a = 5.602 Å, b = 7.635 Å and c = 5.326 Å (Bertaut et al., Solid State Communications, 1967; COD 1008091). The relaxed volume is 3.4% smaller. In the measured cell, the relaxed fractional coordinates put every atom within 0.04 Å of its measured place."], "notes_on_the_results": {"notes": ["Relaxed TbFeO₃: space group Pnma, 20 atoms in the primitive cell, 11.00 Å³ per atom, 7.93 g/cm³", "Neighbours: Tb has 8 O at 2.23 to 2.67 Å [1 more O at 3.14 Å]. Fe has 6 O (2 at 1.98, 2 at 1.99 and 2 at 2.01 Å) [FeO₆ octahedron]. O1 has 2 Fe at 1.98 Å (145° apart) and 2 Tb at 2.23 and 2.29 Å. O2 has 2 Fe at 1.99 and 2.01 Å (146° apart) and 3 Tb (1 at 2.27, 1 at 2.47 and 1 at 2.67 Å). The shortest Tb–Fe distance is 3.05 Å, Tb–Tb 3.69 Å and Fe–Fe 3.78 Å.", "Formation energy: −2.845 eV per atom, from hcp Tb (space group P6_3/mmc, with weak ferromagnetic 5d moments in HSEsol), ferromagnetic bcc Fe (space group Im-3m) and O₂ molecules.", "Magnetism: antiferromagnetic, with no net moment. Spins are opposed in all of the Fe–Fe pairs at 3.78 Å and in all at 3.82 Å. The spins form alternating (110) layers, 2.2 Å apart. The pairs that O bridges at over 140° are Fe–O–Fe at 3.78 Å (145°) and 3.82 Å (146°), all opposed. The moments within atomic spheres, whose radii are about 0.4 of each atom's shortest bond and so grow with it, are Fe ±3.94 μB. Tb's 4f moment is left out, since its 4f electrons are held in the core. r²SCAN searched the magnetic orders from 18 collinear starts, and its best with opposed spins was then relaxed in HSEsol, as were parallel spins. In HSEsol it lies 206 meV per Fe below them. In r²SCAN itself, the best order with opposed spins lies 283 meV per Fe below parallel spins.", "r²SCAN had relaxed the crystal to 11.27 Å³ per atom.", "Band gap (HSEsol): 3.51 eV, direct, at the zone-boundary point k = (0, 0.5, 0.5). On this structure r²SCAN's gap is 1.60 eV, and direct. Here k is in the reciprocal axes of the conventional cell."]}, "run_times": {"this_calculation": ["The learned potential PET-OMat, first guess at the structure, which DFT may not use (20 atoms): 7 s on 4 vCPUs (AMD EPYC).", "Our DFT code, r²SCAN single point, 7 runs (20 atoms): from 15 s (72 k-points, light settings) to 43 s (24 k-points, spin-polarised) on 4 vCPUs, summing to 3.8 min.", "Our DFT code, r²SCAN single point, 22 runs (spin-polarised): from 6 s (20 atoms, 72 k-points, light settings) to 33 s (20 atoms, 192 k-points) on 16 vCPUs, summing to 6.7 min.", "Our DFT code, r²SCAN relaxation, 2 runs (20 atoms, spin-polarised): 38 s (90 k-points, 6 steps) and 45 s (36 k-points, 7 steps) on 16 vCPUs.", "Our DFT code, HSEsol single point, 4 runs (20 atoms, 24 k-points, spin-polarised): 93 s to 2.1 min each on 16 vCPUs, summing to 7.3 min.", "Our DFT code, PBEsol+U single point, 2 runs (20 atoms, 18 k-points, spin-polarised): 15 to 29 s each on 4 vCPUs (Intel Xeon).", "Our DFT code, HSEsol relaxation, 2 runs (20 atoms, 24 k-points, spin-polarised, 6 steps): 6.0 to 6.8 min each on 16 vCPUs.", "Our DFT code, r²SCAN single point with band energies, 2 runs (20 atoms, 200 k-points, spin-polarised): 23 s (bands at 20 k-points) and 35 s (bands at 101 k-points) on 16 vCPUs (AMD EPYC).", "Our DFT code, HSEsol single point with band energies (20 atoms, 32 k-points, bands at 1 k-point, spin-polarised): 1.8 min on 16 vCPUs (AMD EPYC).", "Together these used 8.5 vCPU-hours."]}}